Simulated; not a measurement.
{"fragment": "CH2CNC", "formula": "C3H2N", "face": "Ni(111)", "about": "Part of a network of reactions for the thermal atomic layer deposition of Ni on itself. The slab was cut from the crystal at rev-vdW-DF2's lattice (a = 3.497 Å), and is 6.1 Å thick, with its lowest 50% of atoms held. It's a magnet in rev-vdW-DF2, with up to 0.7 μB on an atom, and the learned potentials that proposed its structures take no spin. In rev-vdW-DF2's tests of this slab with Cl, CO and an adatom, a finer k-mesh than the energies' moved an energy of adsorption by up to 0.01 eV (0.8%), a wider cell (where the site was the same) by 0.007 eV (0.4%), and more held layers by 0.01 eV (0.6%), where the percentages are of those energies' mean size. r²SCAN+rVV10 makes the clean slab a stronger magnet than rev-vdW-DF2 does (0.81 μB an atom against 0.65), and can stand apart on it: counted from CH₄ and H₂, it puts a C atom 0.48 eV higher, against at most 0.13 on the pure metals without spin.", "method": "Plane-wave PAW DFT. rev-vdW-DF2 made the structures and vibrations, from starts that learned potentials proposed, and r²SCAN+rVV10, optB88-vdW and RPBE are single points on those structures. optB88-vdW is close kin to rev-vdW-DF2, so their agreement shows little, and RPBE has no dispersion, so it binds large fragments too weakly. A star marks what is adsorbed. Each fragment is alone in its cell on a clean face, where a film that grows is crowded and rough. Energies are electronic, with no zero-point energy unless they say so. The slab is Ni64, with its lowest 32 atoms held, in a cell of 0.85 nm² by 22.5 Å, with a dipole correction. Its k-mesh is 2×2 shifted for structures and 3×3 shifted for energies, which are extrapolated from a Gaussian smearing of 0.2 eV. Each energy had a search for lower electronic states. rev-vdW-DF2's also tested for a magnet, and the other methods have spin only where it found one. Free molecules and solids were relaxed in rev-vdW-DF2 too, in cells and meshes of their own, and each method has one cutoff for them and the slab. Atoms count as bonded within 1.22 times the sum of their covalent radii plus 0.1 Å, and hollows of different stacking aren't told apart. Wavenumbers are with the slab held still, so by the reduced mass the stretch of a bond to one of its atoms is too low, by up to about half where that atom is much the lighter.", "search": "The learned potential PET-MAD relaxed 112 starts, which were made by docking it at random sites. It then tried 64 changes to the lowest. Another learned potential relaxed 144 more starts. DFT relaxed 2 of the proposed structures.", "known_errors": ["Against 9 binding energies of H, O and small molecules on Ru, Rh and Ir, derived from measurements, the mean absolute error was 0.33 eV (29% of the mean size) in rev-vdW-DF2, 0.49 (43%) in r²SCAN+rVV10, 0.33 (29%) in optB88-vdW and 0.29 (25%) in RPBE. In rev-vdW-DF2, all of them were too strong. RPBE's error is mostly that of NH₃ and two alkanes, which it binds too weakly or not at all. In rev-vdW-DF2, 7 differences between them of over 0.2 eV (0.61 on average) were 25% off, and 100% had the right sign. So rev-vdW-DF2 missed our pass mark (0.2 eV and 25%, with differences under 50% off and 85% right in sign). Trends between faces are barely tested. No measured case had a halogen, a precursor or a large ligand, or was on Mo or a compound.", "A random 75 early fragments were searched again, about three times as hard and from another seed. In rev-vdW-DF2 that found a state over 0.1 eV lower (3% of a mean formation energy) in 6 of them, by at most 0.8 eV. The larger ones among them had had about 50 to 65 starts on PET-MAD, where later ones have 112."], "first_starts_that_became_something_else_on_PET-MAD": {"CCH2CN*": 1, "CH2CCN*": 1}, "formation_energy_eV": {"reaction": "3 CH4(g) + NH3(g) → CH2CNC* + 6.5 H2(g)", "rev-vdW-DF2": 4.74, "r²SCAN+rVV10": 5.31, "optB88-vdW": 4.75, "RPBE": 6.2, "range": "1.46 eV, 28% of their mean size (0.57 eV without RPBE)", "signs": "agree"}, "in_rev-vdW-DF2": {"bonded": "C to 3 Ni (×2); N to 1 Ni; C to 1 Ni", "bonds_to_the_slab_Å": {"C1–Ni(s)": [1.85, 1.86, 1.97], "N2–Ni(s)": [2.11], "C3–Ni(s)": [1.9, 2.21, 2.22], "C4–Ni(s)": [2.04]}, "own_bonds_Å": {"C1–N2": 1.3, "N2–C3": 1.41, "C3–C4": 1.43, "C4–H5": 1.09, "C4–H6": 1.1}, "bader_charge_e": -0.76, "bader_charges_e": {"C1": 0.22, "N2": -1.1, "C3": 0.13, "C4": -0.12, "H5": 0.05, "H6": 0.05}, "work_function_eV": {"clean": 5.33, "with_it": 5.19}, "d_band_centre_of_the_bonded_atoms_when_clean_eV": -1.46, "moment_of_the_cell_μB": {"clean": 41.45, "with_it": 39.28}, "largest_move_of_a_slab_atom_Å": 0.17, "wavenumbers_cm-1": "166 186 232 294 361 379 431 438 547 613 838 870 1017 1204 1299 1403 2983 3065", "poses_and_their_eV_above_it_on_the_structures_mesh": [["C to 3 Ni (×2); N to 1 Ni; C to 1 Ni", 0.0], ["C to 3 Ni (×2); N to 1 Ni; C to 1 Ni", 0.04]], "structure_Å": "C1 0.00 0.00 1.22; N2 -1.04 0.24 1.97; C3 -2.31 -0.21 1.57; C4 -3.49 0.35 2.14; H5 -4.33 -0.31 2.36; H6 -3.38 1.20 2.83; Ni(s) 1.30 0.76 0.16; Ni(s) 0.12 -1.41 0.02; Ni(s) -1.24 0.87 -0.03; Ni(s) -2.42 -1.40 0.09; Ni(s) -3.69 0.80 0.17"}, "run_times": ["a search for a fragment's poses with the learned potential PET-MAD (70 atoms): 427 s on 16 vCPUs (AMD EPYC).", "relaxations with a learned potential, and not DFT (70 atoms): 16 s on one shared H100.", "rev-vdW-DF2 relaxation of a slab, 3 runs (64 to 70 atoms): 78 to 212 s each on 16 vCPUs (AMD EPYC).", "rev-vdW-DF2 single point on a slab, with a search for lower electronic states, 3 runs (64 to 70 atoms): 145 to 288 s each on 16 vCPUs (AMD EPYC, Intel Xeon).", "r²SCAN+rVV10 single point on a slab, with a search for lower electronic states, 2 runs (64 to 70 atoms): 423 to 550 s each on 16 vCPUs (AMD EPYC, Intel Xeon).", "optB88-vdW single point on a slab, with a search for lower electronic states, 2 runs (64 to 70 atoms): 158 to 326 s each on 16 vCPUs (AMD EPYC, Intel Xeon).", "RPBE single point on a slab, with a search for lower electronic states, 2 runs (64 to 70 atoms): 227 to 316 s each on 16 vCPUs (Intel Xeon).", "rev-vdW-DF2 force constants of an adsorbate by finite differences in the DFT code (70 atoms): 2,693 s on 16 vCPUs (Intel Xeon)."]}